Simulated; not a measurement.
{"formula": "ZnP2S6", "space_group": "C2/c", "property": "doping limits", "method": {"name": "r²SCAN supercells of the charged native defects, at one k-point, corrected for their size, and set against HSE06's band edges", "program": "VASP 6.6.1, with our DFT code for the band edges and the permittivity, and pydefect 0.10.1 for the correction", "known_error": "Where two crystals' limits differed by 0.75 eV or more, the one with the lower value had reached the higher measured carrier density in 26 of 26 p-type pairs, mostly against three oxides, and 36 of 47 n-type ones, and in wide gaps the limits can be too hopeful by 0.7 eV or more."}, "notes": ["The limits are from vacancies of Zn, P and S; interstitial Zn, P and S; the antisites S on Zn, S on P, Zn on S, P on Zn, Zn on P and P on S. Net charges are in brackets, with any spin. With its electrons paired, each is taken at its usual charges, or, if it has none, at growing charges of both signs, up to one that is too great for it, and beyond 4 only as far as its ions' full charges lead. Unpaired electrons are tried where one of those states has a level for them. A listed state needn't be the defect's stable one anywhere in the gap, and at a high charge may include carriers that the host traps beside it. The supercell has 54 atoms, and its images lie 11.2 Å apart. There, at one mean-value k-point, away from Γ, VASP relaxed 61 defect structures with PBEsol, and then, with r²SCAN, each defect's best at each charge that it held. A relaxation stops, often at its first step in the second functional, once it is predicted to gain under 4 meV more in the first or 8 meV in the second, and that gain is counted. One that runs out of steps may have up to 50 meV left. The size correction (after Kumagai and Oba) uses a static permittivity of 7.5 to 10.8 by axis.", "A limit is the Fermi level at which the first of these native defects costs nothing, and says nothing of whether a dopant dissolves or is shallow.", "The remaining notes are on the crystal's structure and ground state.", "The gap in r²SCAN is typically 20 to 30% too narrow, by our tests."], "values": {"host_band_gap_eV": 3.04, "p_type_limit_above_valence_band_eV": 0.47, "n_type_limit_below_conduction_band_eV": 1.31, "growth_for_these_limits": "the only one that competing phases leave"}, "structure": {"cell": {"a": 12.508, "b": 12.54, "c": 5.671, "beta": 116.63}, "sites": [["Zn", "4e", 0, 0.2132, 0.25], ["P", "8f", 0.219, 0.4152, 0.3005], ["S", "8f", 0.1067, 0.0864, 0.5923], ["S", "8f", 0.1299, 0.2854, 0.1034], ["S", "8f", 0.1515, 0.44, 0.5793]], "relaxed_in": "r²SCAN", "starting_structure": "a calculated one from the Alexandria database"}, "ground_state": {"method": "r²SCAN", "program": "our DFT code", "energy_above_hull_meV_per_atom": 45, "magnetic_order": "none"}, "notes_on_the_results": {"notes": ["Aligned by the mean electrostatic potential, HSE06's valence-band top lies 0.44 eV below r²SCAN's, and its conduction-band bottom 0.26 eV above r²SCAN's, whose gap is 2.35 eV with the supercell's settings. The chemical potentials are bounded by the crystal's competing phases, calculated in our DFT code with r²SCAN at 0 K. Any lower form of its own formula is ignored. These energies put the crystal 45 meV per atom above its competing phases of other formulas, so it is taken as level with them, which narrows the chemical potentials' range or fixes them.", "p-type limit: 0.47 eV, counted from the valence-band top into the gap. With the Fermi level there, interstitial Zn (2+) costs nothing. This is with chemical potentials, counted from the elements at 0 K, of −2.00 eV for Zn, −0.71 eV for P and −0.03 eV for S, in equilibrium with solid P₂S₇ from the Materials Project, solid P₄S₁₀ from the Materials Project and solid Zn₄(P₂S₆)₃ from the Materials Project.", "In that growth, with the Fermi level at the valence-band top, the formation energies, in the order in which the donors would pin it, are −0.93 eV for interstitial Zn (2+), −0.46 eV for the S vacancy (2+), −0.19 eV for P on Zn (3+), 0.15 eV for Zn on S (2+), 0.43 eV for interstitial P (4+, spin 1/2), 0.33 eV for P on Zn (2+, spin 1/2), 0.92 eV for interstitial P (5+), 1.32 eV for S on Zn (4+), 1.58 eV for S on Zn (3+, spin 1/2), 1.09 eV for S on Zn (2+), 0.81 eV for the S vacancy (+, spin 1/2), 1.05 eV for S on Zn (+, spin 1/2), 1.44 eV for S on P (+) and 1.85 eV for Zn on S (+, spin 1/2). Where a defect costs more at a greater charge, by these energies it never takes that charge with the Fermi level in the gap. For Zn on S (4+) there is only a rough estimate from PBEsol, by which it would pin the Fermi level later. Interstitial Zn (2+) has 4 S at 2.32 Å.", "n-type limit: 1.31 eV, counted from the conduction-band bottom into the gap. With the Fermi level there, the Zn vacancy (2−) costs nothing. This is in the same growth.", "In that growth, with the Fermi level at the conduction-band bottom, the formation energies, in the order in which the acceptors would pin it, are −2.63 eV for the Zn vacancy (2−), −0.62 eV for the Zn vacancy (−, spin 1/2), −1.15 eV for the S vacancy (2−), −1.52 eV for Zn on P (3−), −1.67 eV for the P vacancy (4−, spin 1/2), −0.76 eV for Zn on P (2−, spin 1/2), −1.44 eV for the P vacancy (5−), 0.08 eV for interstitial S (2−), 0.07 eV for the S vacancy (−, spin 1/2), 0.67 eV for Zn on S (4−), 0.24 eV for P on S (−), 1.27 eV for Zn on S (3−, spin 1/2), 1.41 eV for Zn on S (2−), 1.33 eV for interstitial S (−, spin 1/2) and 2.80 eV for Zn on S (−, spin 1/2). Where a defect costs more at a greater charge, by these energies it never takes that charge with the Fermi level in the gap. For a lower form of Zn on S (2−), a lower form of Zn on S (4−) and a lower form of Zn on S (3−, spin 1/2) there is only a rough estimate from PBEsol, by which each would pin the Fermi level later. Around the Zn vacancy (2−), its 4 nearest S (at first 2.32 to 2.40 Å away) move about 0.05 Å inwards.", "HSE06 often falls short in a gap this wide. DD-RSH-CAM, a hybrid whose exact exchange follows the crystal's screening in r²SCAN, puts the band edges 3.6 eV apart, by our DFT code and without spin–orbit coupling. With its edges in place of HSE06's, the same defects would give a p-type limit of 0.73 eV and an n-type limit of 1.61 eV. In our tests on four oxides and nitrides, published n-type limits lay within about 0.2 eV of DD-RSH-CAM's, and three p-type ones between the two hybrids'."]}, "run_times": {"this_property": ["Our DFT code, r²SCAN single point (18 atoms, 24 k-points): 16 s on 4 vCPUs (Intel Xeon).", "Our DFT code, HSE06 single point with band energies (18 atoms, 24 k-points, bands at 3 k-points): 69 s on 16 vCPUs (AMD EPYC).", "Our DFT code, r²SCAN single point with band energies (18 atoms, 45 k-points, bands at 4 k-points): 18 s on 4 vCPUs (Intel Xeon).", "Our DFT code, r²SCAN DFPT Γ-point phonons, permittivity and Born charges with their ground state (18 atoms, 45 k-points, further k-points of its own for the field's response): 35 s on 16 vCPUs (AMD EPYC).", "pydefect, finite-size charge corrections, 90 runs: 1 to 3 s each on 4 vCPUs (AMD EPYC), summing to 3.4 min.", "Our DFT code, r²SCAN DFPT permittivity and Born charges with their ground state (18 atoms, 45 k-points, further k-points of its own for the field's response): 20 s on 16 vCPUs (AMD EPYC).", "Our DFT code, RPA@r²SCAN dielectric matrix at one q-point with its ground state (18 atoms, 2 k-points, 1,659 empty bands, 150 eV screening cutoff): 56 s on 16 vCPUs (Intel Xeon).", "Our DFT code, DD-RSH-CAM single point (18 atoms, 24 k-points): 2.6 min on 16 vCPUs (Intel Xeon).", "Our DFT code, DD-RSH-CAM's screened stand-in single point with band energies (18 atoms, 24 k-points, bands at 3 k-points): 3.3 min on 16 vCPUs (Intel Xeon).", "Its runs, timed or not, include those on the perfect crystal, and any on an element, but not those behind its hull of competing phases."]}}